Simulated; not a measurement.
{"formula": "Lu3AlC", "space_group": "Pm-3m", "property": "orbital make-up of the electronic states", "method": {"name": "r²SCAN, with Löwdin's projections of the states", "program": "our DFT code", "known_error": "In our tests on 61 crystals, our DFT code and VASP agreed within 0.05 eV on a centre and 1 point on a share nine times in ten, but another choice of orbitals often changes a share by 10 to 60% of itself, and typically moves a centre by 0.1 eV, or by 0.3 for an early metal's d and 0.7 for a metal's p."}, "notes": ["Our DFT code projects the states on free atoms' orbitals, made orthogonal by Löwdin's method, and our own script averages over energy, so counts and shares are approximate.", "A shell's centre is the mean energy of the middle 80% of its filled states, over all its element's atoms, and its marks are the means around their 10% and 90% points. Its count includes its share of the bonds, so a formally empty shell has one too.", "Energies are from the Fermi level, and states are counted down to −12 eV, or −17 for Lu 5d, Al 3p and C 2p. A shell may have gaps between its marks, so its centre is a mean and needn't be a level. Weight in a distant band can pull a mark far out, and the centre too.", "Densities of states are of both spins, and are converged to about 5%, except beside narrow peaks and in dips. Those at the Fermi level are averaged over about 0.1 eV, so beside a steep edge they take in its tail.", "The rest of the states lies in shells that aren't named, such as most elements' outer s, or in no orbital, as between the atoms. Most metals' empty p shells aren't projected on, so their neighbours' counts and shares take in part of that weight.", "The d shell of Lu is wide enough to take in part of the neighbours' states, so its weight in the filled states and at the Fermi level can be too high.", "r²SCAN puts Lu's filled 4f levels too high, so their centre is too shallow.", "These states are calculated without spin–orbit coupling, which would split Lu 4f."], "values": {"filled_shells": {"Lu 5d": {"electrons_per_atom": 2.0, "centre_eV": -2.11, "lower_mark_eV": null, "upper_mark_eV": -0.5}, "Lu 4f": {"electrons_per_atom": 14.0, "centre_eV": -4.43, "lower_mark_eV": -4.5, "upper_mark_eV": -4.3}, "Al 3p": {"electrons_per_atom": 2.6, "centre_eV": -1.3, "lower_mark_eV": -3.5, "upper_mark_eV": -0.5}, "C 2p": {"electrons_per_atom": 3.4, "centre_eV": -2.25, "lower_mark_eV": -4.2, "upper_mark_eV": -1.0}}, "states_at_the_fermi_level_per_eV_per_atom": 0.088, "mean_states_per_eV_per_atom_in_ranges_from_the_fermi_level": {"−1.5 to 0 eV": 0.86, "−0.3 to 0 eV": 0.085, "0 to 0.3 eV": 0.13, "0 to 1.5 eV": 0.3}, "shares_at_the_fermi_level_percent": {"Lu 5d": 81, "Al 3p": 14, "C 2p": 2, "the rest": 3}, "states_at_the_fermi_level_per_eV_per_atom_of_its_element": {"Lu 5d": 0.12, "Lu 4f": 0.0, "Al 3p": 0.06, "C 2p": 0.007}}, "structure": {"cell": {"a": 4.717}, "sites": [["Lu", "3c", 0, 0.5, 0.5], ["Al", "1a", 0, 0, 0], ["C", "1b", 0.5, 0.5, 0.5]], "relaxed_in": "r²SCAN", "starting_structure": "a calculated one from the Materials Project"}, "ground_state": {"method": "r²SCAN", "program": "our DFT code", "energy_above_hull_meV_per_atom": 0, "magnetic_order": "none"}, "notes_on_the_results": {"notes": ["Part of Lu 5d lies far down, among the s bands, which pull its lower mark down to −6.7 eV, so that isn't given as a value.", "Within 1.5 eV of the Fermi level the density of states, per eV and atom and averaged over about 0.1 eV, is highest (1.35) at −0.65 eV. It stays above half of that from −1.58 to −0.43 eV, which reaches beyond those 1.5 eV. Within 1.5 eV of the Fermi level it is lowest (0.069) at −0.10 eV."]}, "run_times": {"this_property": ["Our DFT code, r²SCAN single point with density of states (5 atoms, 8×8×8 k-mesh, 14×14×14 k-mesh for the density of states): 20 s on 4 vCPUs (Intel Xeon)."]}}